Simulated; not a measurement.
{"formula": "GdMoN3", "space_group": "C2/c", "property": "phonon spectrum", "method": {"name": "harmonic phonons by finite displacements in r²SCAN", "program": "The DFT code for the forces and phonopy 4.13 for the dynamical matrices, with our own scripts for the force constants, their interpolation and the sums", "known_error": "In our tests of r²SCAN on magnetic insulators, mostly with a U, the highest optical frequency at Γ, without any longitudinal shift, was typically 1% from the measured one and at worst 35% (17 crystals), and the entropy, which lacks the spins' part, up to 22% too low (4). Those tests had phonopy's usual interpolation, and not this one, which hasn't been tested against measurement. It's least sure for the softest sound waves, which it can make too stiff or too soft, and so for the displacements, above all in layers, chains or molecules."}, "notes": ["The force constants are from frozen waves at 6 distinct wavevectors, on a superlattice that is at least 12 Å across. One further wave was calculated apart, and the interpolation doesn't use it.", "The LO–TO splitting is from Born charges and ε∞ found by perturbation theory with PBEsol+U, on the crystal as relaxed in PBEsol+U, with a U of 4.38 eV on Mo, so the longitudinal modes and the highest frequency are less sure than the rest.", "The optical frequencies at Γ are without the shift of the longitudinal modes.", "The sums over the modes are given whether or not the crystal survives to each temperature, and leave out anharmonicity, thermal expansion and the spins' part.", "The forces are those of its calculated ferrimagnetic order at 0 K.", "An instability between the calculated wavevectors could be missed, as could a weak one to a uniform strain.", "The Debye temperature is that of a Debye spectrum with the same mean frequency, and can lie far from the usual one, which rests on the sound waves.", "Wavevectors q are in the reciprocal axes of the conventional cell.", "The remaining notes are on the crystal's structure and ground state.", "The gap in r²SCAN is typically 20 to 30% too narrow, by our tests.", "r²SCAN can choose the wrong magnetic order, or give one to a crystal that really has none."], "values": {"has_imaginary_modes": false, "highest_frequency_cm-1": 997, "optical_frequencies_at_gamma_cm-1": [51, 69, 70, 90, 108, 108, 111, 113, 118, 129, 136, 137, 152, 166, 171, 198, 202, 204, 209, 231, 232, 232, 237, 268, 284, 294, 295, 318, 326, 368, 394, 396, 407, 419, 422, 422, 429, 441, 452, 460, 472, 496, 501, 502, 533, 693, 701, 712, 725, 747, 762, 833, 866, 959, 961, 983, 985], "highest_longitudinal_frequency_at_gamma_cm-1": 994, "frequencies_at_zone_boundary_cm-1": {"q = (1, 0, 0)": [34, 69, 72, 78, 83, 85, 96, 102, 110, 112, 120, 123, 140, 143, 144, 173, 174, 181, 188, 198, 204, 215, 217, 224, 235, 240, 273, 295, 297, 315, 338, 344, 350, 384, 409, 410, 415, 415, 416, 421, 426, 449, 463, 468, 493, 498, 509, 529, 694, 703, 706, 749, 774, 814, 866, 896, 937, 985, 985, 992], "q = (1/2, 1/2, 0)": [39, 48, 58, 70, 77, 84, 91, 97, 106, 108, 114, 120, 130, 142, 143, 162, 177, 185, 194, 197, 211, 212, 227, 234, 234, 238, 271, 278, 299, 303, 325, 336, 373, 392, 400, 408, 408, 416, 424, 425, 442, 442, 464, 482, 495, 497, 508, 526, 692, 701, 712, 736, 787, 802, 836, 914, 953, 964, 985, 996], "q = (0, 0, 1/2)": [43, 43, 62, 62, 78, 78, 88, 88, 121, 121, 139, 139, 143, 143, 151, 151, 176, 176, 189, 189, 209, 209, 218, 218, 252, 252, 266, 266, 300, 300, 324, 324, 383, 383, 392, 392, 403, 403, 428, 428, 451, 451, 473, 473, 489, 489, 523, 523, 714, 714, 743, 743, 813, 813, 848, 848, 973, 973, 976, 976], "q = (1/2, 1/2, 1/2)": [49, 55, 80, 81, 92, 93, 98, 100, 117, 118, 131, 134, 138, 144, 154, 162, 173, 176, 181, 186, 212, 217, 220, 221, 248, 255, 259, 286, 304, 313, 324, 326, 375, 381, 391, 395, 400, 414, 422, 424, 442, 449, 458, 466, 478, 490, 523, 529, 711, 718, 738, 746, 797, 821, 845, 859, 970, 973, 982, 982], "q = (1, 0, 1/2)": [75, 75, 85, 85, 100, 100, 102, 102, 119, 119, 129, 129, 145, 145, 164, 164, 174, 174, 181, 181, 210, 210, 219, 219, 256, 256, 280, 280, 312, 312, 326, 326, 378, 378, 389, 389, 415, 415, 427, 427, 442, 442, 449, 449, 475, 475, 526, 526, 715, 715, 737, 737, 817, 817, 859, 859, 968, 968, 985, 985]}, "dispersion_cm-1": {"(ζ, 0, 0)": {"ζ = 0": [0, 0, 0, 51, 70, 70, 90, 108, 108, 111, 115, 118, 129, 136, 140, 152, 166, 182, 198, 204, 209, 227, 231, 231, 232, 237, 284, 286, 294, 295, 318, 326, 369, 394, 396, 407, 419, 422, 422, 429, 441, 452, 460, 479, 496, 501, 502, 533, 694, 701, 712, 747, 762, 833, 866, 866, 961, 962, 983, 985], "ζ = 1/2*": [37, 43, 64, 66, 76, 84, 91, 100, 107, 114, 116, 121, 125, 134, 140, 162, 172, 190, 191, 203, 207, 220, 224, 227, 236, 238, 276, 296, 296, 301, 326, 333, 359, 394, 403, 408, 409, 420, 428, 430, 433, 439, 463, 475, 495, 499, 507, 531, 694, 702, 710, 748, 770, 825, 866, 878, 947, 978, 984, 989], "ζ = 1": [34, 69, 72, 78, 83, 85, 96, 102, 110, 112, 120, 123, 140, 143, 144, 173, 174, 181, 188, 198, 204, 215, 217, 224, 235, 240, 273, 295, 297, 315, 338, 344, 350, 384, 409, 410, 415, 415, 416, 421, 426, 449, 463, 468, 493, 498, 509, 529, 694, 703, 706, 749, 774, 814, 866, 896, 937, 985, 985, 992]}, "(0, ζ, 0)": {"ζ = 0": [0, 0, 0, 51, 69, 70, 90, 108, 111, 112, 113, 118, 129, 137, 149, 152, 166, 171, 198, 202, 209, 211, 231, 232, 233, 237, 268, 284, 294, 297, 318, 339, 368, 394, 396, 407, 419, 422, 424, 429, 452, 458, 460, 472, 496, 502, 505, 533, 693, 701, 712, 725, 762, 775, 833, 918, 959, 961, 983, 994], "ζ = 1/2*": [25, 48, 66, 67, 79, 85, 86, 98, 101, 108, 114, 129, 132, 137, 153, 164, 167, 172, 197, 200, 208, 222, 223, 231, 231, 239, 271, 276, 295, 317, 323, 341, 370, 390, 397, 405, 408, 421, 422, 426, 439, 445, 466, 487, 490, 495, 509, 528, 692, 702, 711, 745, 752, 816, 829, 914, 950, 969, 985, 997], "ζ = 1": [34, 69, 72, 78, 83, 85, 96, 102, 110, 112, 120, 123, 140, 143, 144, 173, 174, 181, 188, 198, 204, 215, 217, 224, 235, 240, 273, 295, 297, 315, 338, 344, 350, 384, 409, 410, 415, 415, 416, 421, 426, 449, 463, 468, 493, 498, 509, 529, 694, 703, 706, 749, 774, 814, 866, 896, 937, 985, 985, 992]}, "(0, 0, ζ)": {"ζ = 0": [0, 0, 0, 51, 69, 70, 90, 108, 108, 111, 113, 118, 129, 136, 139, 152, 166, 179, 198, 204, 205, 209, 231, 231, 237, 239, 271, 284, 294, 295, 318, 326, 379, 394, 396, 413, 419, 422, 422, 441, 443, 452, 460, 474, 496, 501, 502, 533, 701, 712, 722, 747, 762, 833, 846, 866, 961, 961, 983, 985], "ζ = 1/4*": [26, 32, 60, 66, 70, 80, 95, 102, 105, 113, 125, 128, 138, 139, 149, 152, 166, 174, 195, 198, 200, 202, 220, 229, 243, 253, 276, 280, 283, 302, 314, 333, 380, 388, 396, 402, 408, 422, 424, 426, 446, 447, 473, 477, 484, 497, 512, 530, 709, 716, 736, 745, 773, 832, 848, 856, 963, 965, 983, 983], "ζ = 1/2": [43, 43, 62, 62, 78, 78, 88, 88, 121, 121, 139, 139, 143, 143, 151, 151, 176, 176, 189, 189, 209, 209, 218, 218, 252, 252, 266, 266, 300, 300, 324, 324, 383, 383, 392, 392, 403, 403, 428, 428, 451, 451, 473, 473, 489, 489, 523, 523, 714, 714, 743, 743, 813, 813, 848, 848, 973, 973, 976, 976]}}, "density_of_states": {"bin_width_cm-1": 50, "percent_of_modes": [2, 10, 12, 10, 9, 6, 5, 6, 11, 7, 3, 0, 0, 0, 6, 1, 3, 2, 1, 6]}, "mean_frequency_cm-1": 379, "mean_frequency_by_element_cm-1": {"Gd": 118, "Mo": 281, "N": 499}, "debye_temperature_of_the_mean_frequency_K": 728, "widest_gap_cm-1": 159, "branch_groups": [{"branches": 48, "range_cm-1": [0, 533], "kinetic_energy_percent": {"N": 53, "Gd": 25, "Mo": 22}}, {"branches": 8, "range_cm-1": [692, 918], "kinetic_energy_percent": {"N": 86, "Mo": 13}}, {"branches": 4, "range_cm-1": [937, 997], "kinetic_energy_percent": {"N": 95}}], "zero_point_energy_meV_per_atom": 70.6, "vibrational_free_energy_meV_per_atom": {"50 K": 70, "100 K": 68, "200 K": 57, "298 K": 39, "600 K": -51, "1000 K": -226}, "vibrational_entropy_J_per_K_mol_atoms": {"50 K": 2.0, "100 K": 6.2, "200 K": 14.4, "298 K": 21.1, "600 K": 35.7, "1000 K": 47.7}, "isochoric_heat_capacity_J_per_K_mol_atoms": {"50 K": 3.8, "100 K": 8.7, "200 K": 15.0, "298 K": 18.5, "600 K": 22.7, "1000 K": 24.1}, "isochoric_specific_heat_at_298_K_J_per_g_K": 0.314, "mean_on_site_force_constant_N_per_m": {"Gd": 166, "Mo": 711, "N": 259}, "rms_displacement_along_one_axis_at_298_K_Å": {"Gd": 0.083, "Mo": 0.067, "N": 0.091}, "rms_displacement_along_one_axis_at_0_K_Å": {"Gd": 0.034, "Mo": 0.032, "N": 0.058}, "rms_displacement_by_axis_at_298_K_Å": {"Gd": {"a": 0.097, "b": 0.077, "c": 0.08}, "Mo": {"a": 0.066, "b": 0.072, "c": 0.066}, "N": {"a": 0.091, "b": 0.094, "c": 0.089}}}, "structure": {"cell": {"a": 10.86, "b": 9.468, "c": 6.19, "beta": 109.45}, "sites": [["Gd", "4e", 0, 0.0885, 0.25], ["Gd", "4e", 0, 0.691, 0.25], ["Mo", "8f", 0.2095, 0.4075, 0.2436], ["N", "8f", 0.112, 0.1128, 0.652], ["N", "8f", 0.1351, 0.2439, 0.1452], ["N", "8f", 0.1424, 0.4841, 0.4728]], "relaxed_in": "r²SCAN", "starting_structure": "a guess, made by putting other elements into another crystal's structure, and relaxing or resizing it with learned potentials"}, "ground_state": {"method": "r²SCAN", "program": "dft", "energy_above_hull_meV_per_atom": 0, "magnetic_order": "ferrimagnetic", "kind_of_order_is_decided_in_this_method": false}, "notes_on_the_results": {"notes": ["For the interpolation, each force constant, apart from the dipoles' part, which is summed by Ewald's method, is shared among its pair's periodic images, with weights that fall as the seventh power of their distance, and the shares are then adjusted to meet Born and Huang's conditions of rotational invariance and zero stress. That leaves the modes at the superlattice's own wavevectors as they were calculated.", "Calculated apart, the lowest mode is 15 cm⁻¹ at q = (0, 0, 1/8), where the interpolation gives 14.", "The zone's boundary is listed only where a wave doubles the cell. The softest mode there has 62% of its kinetic energy on Gd, 21% on Mo and 17% on N. N moves furthest.", "The dispersion's lines are in the reciprocal axes of the conventional cell, and run from Γ up to the wave that doubles the primitive cell. A point with * is interpolated, which is least sure for the lowest branches, and can make a real mode imaginary, or an imaginary one real. At ζ = 0 the longitudinal modes have their shift for that direction.", "The remaining notes are on the crystal's structure and ground state.", "Its opposed Gd moments are equal, as in an antiferromagnet, and it counts as ferrimagnetic only because no symmetry relates their sites."]}, "run_times": {"this_property": ["r²SCAN single point, 155 runs (spin-polarised): from 24 s (20 atoms, 96 k-points) to 27 min (160 atoms, 21 k-points) on 16 vCPUs (Intel Xeon), summing to 9.0 h.", "PBEsol+U single point (20 atoms, 36 k-points, spin-polarised): 14 s on 4 vCPUs (Intel Xeon).", "PBEsol+U single point (20 atoms, 144 k-points, spin-polarised): 12 s on 16 vCPUs (Intel Xeon).", "PBEsol+U relaxation (20 atoms, 36 k-points, spin-polarised, 9 steps): 22 s on 16 vCPUs (Intel Xeon).", "PBEsol+U single point with band energies, 2 runs (20 atoms, 144 k-points, spin-polarised): 19 s (bands at 42 k-points) and 30 s (bands at 90 k-points) on 16 vCPUs (Intel Xeon).", "PBEsol+U DFPT permittivity and Born charges with their ground state (20 atoms, 48 k-points, further k-points of its own for the field's response, spin-polarised): 2.0 min on 16 vCPUs (Intel Xeon).", "phonopy, phonon spectrum and thermal properties from given force constants (20 atoms): 15 s on 4 vCPUs (Intel Xeon).", "phonopy, phonon spectrum and thermal properties from given force constants (20 atoms): 31 s on 1 vCPU (Intel Xeon).", "phonopy, phonon density of states from given force constants (20 atoms): 10 s on 1 vCPU (Intel Xeon).", "phonopy, phonon dispersion from given force constants (20 atoms): 1 s on 1 vCPU (Intel Xeon).", "Together these used 145 vCPU-hours."]}}